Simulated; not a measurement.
{"formula": "Sc5SnS4", "space_group": "I4/m", "property": "relaxed structure and formation energy", "method": {"name": "r²SCAN", "program": "our DFT code", "known_error": "On compounds other than oxides and halides in our tests, it missed measured formation enthalpies by 0.06 eV per atom and volumes by 1.6% on average. Its competing phases and elements may have used any of our builds. Put on one zero, their energies agreed within 0.13 meV per atom in nine of ten, but about one magnetic run in fifty ended in another state."}, "notes": ["A learned potential took the relaxation's first steps, and DFT finished it. No distortion of lower symmetry was looked for, except any that an order of spins or orbitals brings, so the crystal may be unstable against one.", "The values with spin–orbit coupling rest on a further run, with no atom moved. All the others leave it out.", "The hull is built from a list of measured and predicted phases of these elements, in the same method. Most of those were relaxed by a learned potential and then loosely by DFT, which in a few left the potential's cell as it was.", "In our tests the cohesive energies of 22 transition metals missed by 0.4 eV per atom on average, and a compound carries its elements' errors in proportion.", "The states at the Fermi level are averaged over about 0.1 eV.", "A label such as Sc1 counts that element's sites, in the structure's order.", "The formation energy is relative to hcp Sc (ferromagnetic in r²SCAN, unlike the real metal; the moments lower that metal by about 40 meV per Sc atom), grey Sn and orthorhombic S₈.", "Our list of phases has no other structure of this formula, so none was compared."], "values": {"formation_energy_eV_per_atom": -1.759, "energy_above_hull_meV_per_atom": 95, "cohesive_energy_eV_per_atom": 5.28, "band_gap_eV": 0.0, "states_at_fermi_level_per_eV_per_atom": 0.44, "unenhanced_sommerfeld_coefficient_mJ_per_K2_per_mol_of_atoms": 1.03, "density_g_per_cm3": 4.06, "volume_Å3_per_atom": 19.29, "magnetic_order": "none", "formation_energy_with_spin_orbit_eV_per_atom": -1.76, "band_gap_with_spin_orbit_eV": 0.0, "states_at_fermi_level_with_spin_orbit_per_eV_per_atom": 0.44, "dimensions_of_bonding": 3, "is_polar": false, "nearest_neighbours_Å": {"Sc–S": 2.59, "Sc–Sn": 2.69}, "neighbours": {"Sc1": "2 Sn at 2.69 Å and 4 S at 2.70 Å", "Sc2": "5 S at 2.59 to 2.69 Å, 1 Sn at 2.79 Å and 8 Sc at 3.63 to 3.80 Å", "Sn": "6 Sc (2 at 2.69 and 4 at 2.79 Å) [octahedron]", "S": "6 Sc at 2.59 to 2.70 Å"}, "lowest_mixture_of_other_formulas": [{"formula": "Sc5S6", "space_group": "C2/m", "share_of_atoms": 0.367, "formation_energy_eV_per_atom": -2.213, "structure_is_from": "Alexandria"}, {"formula": "ScS", "space_group": "P6_3/mmc", "share_of_atoms": 0.333, "formation_energy_eV_per_atom": -2.123, "structure_is_by_analogy": true}, {"formula": "Sc5Sn3S", "space_group": "P6_3/mcm", "share_of_atoms": 0.3, "formation_energy_eV_per_atom": -1.115, "structure_is_by_analogy": true}], "energy_above_that_mixture_meV_per_atom": 95}, "structure": {"cell": {"a": 8.464, "c": 5.385}, "sites": [["Sc", "2a", 0, 0, 0], ["Sc", "8h", 0.1873, 0.3959, 0], ["Sn", "2b", 0, 0, 0.5], ["S", "8h", 0.1037, 0.6989, 0]], "relaxed_in": "r²SCAN", "before_relaxation": {"source": "a guess, made by putting other elements into a known structure and scaling its cell", "space_group": "I4/m", "cell": {"a": 8.513, "c": 5.369}, "sites": [["Sc", "2a", 0, 0, 0], ["Sc", "8h", 0.1991, 0.4001, 0], ["Sn", "2b", 0, 0, 0.5], ["S", "8h", 0.1004, 0.6988, 0]]}}, "repeats": [{"of": "relaxation and ground state", "report": ["VASP relaxed Sc₅SnS₄ again in r²SCAN, from our DFT code's structure but with its own starting spins, with VASP's own PAW files and energies of the elements. Our DFT code's values are in brackets.", "It has space group I4/m, with a = 8.465 Å (8.464 Å), c = 5.387 Å (5.385 Å), and no atom shifted by more than 0.002 Å within the cell.", "Formation energy: −1.758 eV per atom (−1.759).", "Volume: 19.30 Å³ per atom (19.29).", "Gap: 0.00 eV (0.00)."], "run_times": {"this_calculation": ["The learned potential PET-OMat, finite-difference Hessian to precondition DFT's relaxation, 3 runs (10 atoms): 7 to 9 s each on 4 vCPUs (AMD EPYC), summing to 24 s."]}}], "notes_on_the_results": {"notes": ["Through its 4 S, Sc1 shares edges with 4 Sc, and corners with 12 Sc (Sc–S–Sc 92 to 176°). Through its 5 S, Sc2 shares edges with 8 Sc, and corners with 9 Sc (Sc–S–Sc 92 to 177°). That count leaves out Sn.", "No lower state came from starting with parallel spins."]}, "run_times": {"relaxation_and_ground_state": ["The learned potential PET-MAD, first guess at the structure, which DFT may not use (10 atoms): 11 s on 4 vCPUs (Intel Xeon).", "Our DFT code, r²SCAN single point, 5 runs (10 atoms): from 8 s (45 k-points, spin-polarised) to 18 s (500 k-points) on 4 vCPUs (AMD EPYC), summing to 60 s.", "Our DFT code, r²SCAN relaxation (10 atoms, 256 k-points, 4 steps): 9 s on 16 vCPUs (AMD EPYC).", "Our DFT code, r²SCAN single point with band energies (10 atoms, 256 k-points, bands at 191 k-points): 9 s on 16 vCPUs (AMD EPYC).", "Our DFT code, r²SCAN single point with density of states (10 atoms, 6×6×6 k-mesh, 12×12×12 k-mesh for the density of states): 10 s on 16 vCPUs (AMD EPYC).", "Our DFT code, r²SCAN+SOC single point with density of states (10 atoms, 6×6×6 k-mesh, 12×12×12 k-mesh for the density of states): 25 s on 16 vCPUs (AMD EPYC).", "Together these used 19 vCPU-minutes."]}}